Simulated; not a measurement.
{"formula": "MgAg", "space_group": "Pm-3m", "property": "the elastic constants, and the bulk, shear and Young's moduli", "method": {"name": "small strains, starting from the crystal as relaxed in r²SCAN", "program": "VASP 6.6.1", "run_in": "r²SCAN", "as_run": ["VASP strained the relaxed crystal, in r²SCAN."], "in_general": "The cell is strained slightly along each independent direction, its atoms are relaxed, and the elastic constants are read from the stresses, in the ground state's own method and magnetic order. The moduli are Hill's means for a dense polycrystal at 0 K. They say how a perfect crystal gives at first, and nothing of when it yields or breaks. Our DFT code, VASP or ABINIT gives the forces and stresses, and our own scripts fit the constants to them. Outside our DFT code they also relax the atoms, and they correct VASP's stress for its cutoff."}, "notes": ["VASP strained the relaxed crystal, in r²SCAN."], "caution": "Some of these results are doubtful; see the notes after them.", "structure": {"cell": {"a": 3.299}, "sites": [["Mg", "1a", 0, 0, 0], ["Ag", "1b", 0.5, 0.5, 0.5]], "relaxed_in": "r²SCAN", "starting_structure": "a measured one from the Crystallography Open Database"}, "values": {"bulk_modulus_in_GPa": 72, "shear_modulus_in_GPa": 32, "Young's_modulus_in_GPa": 84}, "notes_on_the_results": {"notes": ["Elastic constants in GPa (atoms relaxed under strains of about 2%): C₁₁ = 91.8, C₁₂ = 62.3, C₄₄ = 53.9.", "A polycrystal, by Hill's mean: bulk modulus 72.2 GPa, shear modulus 32.2 GPa, Young's modulus 84.1 GPa, Poisson's ratio 0.31. The crystal is so anisotropic that the mean is only a rough guide, since Reuss's and Voigt's bounds put the shear modulus between 26.1 and 38.2 GPa."]}, "run_times": {"this_calculation": ["The learned potential PET-OMat, finite-difference Hessian to precondition DFT's relaxation, 2 runs (2 atoms): 1 s each on 4 vCPUs (Intel Xeon).", "VASP, r²SCAN relaxation in a fixed cell for the elastic constants (2 atoms, 25×25×25 k-mesh, 1 step): 88 s on 32 vCPUs (AMD EPYC).", "VASP, r²SCAN relaxation in a fixed cell for the elastic constants (2 atoms, 25×25×25 k-mesh, 1 step): 4.0 min on 16 vCPUs (AMD EPYC).", "Together these used 1.9 vCPU-hours."]}}